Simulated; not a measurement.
{"formula": "CaZrGeO5", "space_group": "P-1", "property": "band gap", "method": {"name": "HSE06, without phonons or spin–orbit coupling, but for the values that name the coupling", "program": "dft"}, "notes": ["HSE06's band edges were sought on its k-mesh, at points where the ground state's bands lie at or near their edges, and where its own levels pointed to a narrower gap. So a place that symmetry doesn't fix is usually taken from those bands, and is only rough.", "Coordinates of k are in the reciprocal axes of the conventional cell."], "values": {"band_gap_eV": 5.67, "gap_type": "indirect, but nearly direct", "valence_top_at": "near k = (0, 0.33, −0.33)", "conduction_bottom_at": "Γ", "least_direct_gap_eV": 5.68, "least_direct_gap_at": "Γ", "band_gap_with_spin_orbit_eV": 5.67}, "structure": {"cell": {"a": 5.579, "b": 5.79, "c": 7.47, "alpha": 104.41, "beta": 101.8, "gamma": 107.27}, "sites": [["Ca", "2i", 0.346, 0.6808, 0.2051], ["Zr", "1a", 0, 0, 0], ["Zr", "1b", 0, 0, 0.5], ["Ge", "2i", 0.3148, 0.6747, 0.7508], ["O", "2i", 0.0736, 0.6628, 0.8729], ["O", "2i", 0.1028, 0.9303, 0.2509], ["O", "2i", 0.2828, 0.3748, 0.6044], ["O", "2i", 0.3113, 0.8912, 0.6253], ["O", "2i", 0.3974, 0.2461, 0.0568]], "relaxed_in": "r²SCAN", "starting_structure": "a calculated one from the Materials Project"}, "ground_state": {"method": "r²SCAN", "program": "dft", "energy_above_hull_meV_per_atom": 10, "band_gap_eV": 4.53, "magnetic_order": "none"}, "notes_on_the_results": {"notes": ["Spin–orbit coupling doesn't change the gap in r²SCAN on this structure, and so is taken not to change HSE06's."], "on_the_method": {"known_error": "In our tests on crystals other than halides to which it gave 4 to 6 eV, HSE06 missed 14 measured band gaps by 0.4 eV on average, nearly always too narrow, and 28 edges of absorption by as much, either way."}}, "run_times": {"this_property": ["HSE06 single point with band energies (16 atoms, 36 k-points, bands at 2 k-points): 61 s on 16 vCPUs (AMD EPYC).", "r²SCAN+SOC single point with band energies (16 atoms, 48 k-points, with a search for the band edges): 4.4 min on 16 vCPUs (AMD EPYC).", "Together these used 87 vCPU-minutes.", "Of these, the runs added for a study of the band edges with spin–orbit coupling used 71 vCPU-minutes."]}}